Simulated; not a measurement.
{"subject": "Si with As on 3.12% of the Si sites (1.5×10²¹ cm⁻³)", "series": ["Dopants on 3.12% of the Si sites of Si (1.5×10²¹ cm⁻³)", "As in Si"], "host": {"name": "Si", "space_group": "Fd-3m", "conventional_vectors_ang": {"a": [5.444, 0.0, 0.0], "b": [0.0, 5.444, 0.0], "c": [0.0, 0.0, 5.444]}, "about": "Its lattice was relaxed beforehand in our DFT code, with r²SCAN.", "conduction_edge_at": "0.83 of the way from Γ to X", "valence_edge_at": "Γ"}, "cell": {"about": "One neutral dopant in a periodic cell with the undoped lattice, so the dopants form an ordered array, all of them substitutional, with no pairs, clusters or compensating defects. It doesn't show whether so much can be dissolved, or how much of it would be active in a real sample. In particular, one neutral dopant can't form a negative DX centre by taking another's electron.", "formula": "Si31As", "nearest_dopants_apart_ang": 9.4, "vectors_ang": [[-5.444, 5.444, 5.444], [5.444, -5.444, 5.444], [5.444, 5.444, -5.444]]}, "structure": {"method": "r²SCAN in VASP 6.6.1 (our patched build), on a k-mesh of 3×3×3, through Γ, with our own optimiser. PBEsol first relaxed 6 starts with no symmetry in a cell of 64 atoms: the dopant on its site, with its neighbours moved out or in, with a bond broken in either of two ways, and shaken. r²SCAN then relaxed the lowest few there, each with the symmetry that it nearly had, and the best once more with no symmetry and a bond stretched. The lowest, and up to three others that might be lower at this concentration, were then relaxed in this cell. A form with less symmetry is taken only if it's lower by about 0.03 eV. In r²SCAN, a dopant whose valence differs from the replaced atom's began with a moment, and unless one is given lost it, or was lower without it. A hybrid's own relaxation, which wasn't run, might trap a carrier that this leaves free.", "site": "Si site, beside 4 Si", "point_group": "-43m", "keeps_the_site's_symmetry": true, "dopant's_move_ang": 0.0, "bonds_ang": ["Si 2.425", "Si 2.425", "Si 2.425", "Si 2.425"], "the_replaced_atom's_bonds_ang": ["Si 2.357", "Si 2.357", "Si 2.357", "Si 2.357"], "atoms_near_the_dopant_ang": ["As 0.000 0.000 0.000", "Si -1.400 1.400 1.400", "Si -1.400 -1.400 -1.400", "Si 1.400 -1.400 1.400", "Si 1.400 1.400 -1.400", "Si -0.015 -2.728 2.728", "Si -0.015 2.728 -2.728", "Si -2.728 -0.015 2.728", "Si 2.728 2.728 0.015", "Si 2.728 0.015 2.728", "Si -2.728 2.728 -0.015", "Si 0.015 2.728 2.728", "Si 0.015 -2.728 -2.728", "Si 2.728 -0.015 -2.728", "Si 2.728 -2.728 -0.015", "Si -2.728 0.015 -2.728", "Si -2.728 -2.728 0.015"]}, "lattice_strain": {"method": "r²SCAN in VASP 6.6.1 (our patched build): the doped cell's stress, less the undoped cell's and corrected for the plane waves' cutoff and the forces left on its atoms, over the host's stiffness. This is the strain that would free the cell, to first order, averaged over the dopant's orientations. It includes the free carriers' own effect. The bands below are at the undoped lattice, and the gap's further change is the undoped host's under this strain, in r²SCAN.", "known_error": "Against measured lattices, for 17 dopants in Si, Ge, diamond, GaAs, GaSb and two oxides, the median error in the strain over the dopants' density was 0.25 Å³, or 9%, with every sign right, which passed our check. In those oxides, Nb's in SrTiO₃ was 1% too large, and Sn's in In₂O₃ 37% too small. It has no layered host.", "mean_linear_strain_percent": 0.003, "linear_strain_over_the_dopants'_density_ang3": 0.02, "gap's_further_change_eV": 0.0}, "bands": {"method": "Each method is a self-consistent run in VASP 6.6.1 (our patched build) on the structure above, with a Gaussian smearing of 0.08 eV and no spin–orbit coupling. Our own script unfolds its orbitals by projecting them on the host's Bloch states. A doped cell's band edge is where most of the weight of the host's edge state has gone, so the dopant's own states may lie in the gap beyond it. Where the dopant splits degenerate states, an edge or valley is the mean of those that fold onto one k-point of the cell. Changes are from the same cell with no dopant, and an edge's own shift is against the mean potential at the cores of the host's atoms beyond the dopant's neighbours. A share on an atom is that of the weight within all the atoms' spheres. Carriers count as free where over half of their orbital (or 35%, if that gives a whole number of them) lies on the host's few states nearest the edge, or nearly all on its nearest dozen, and the edge itself holds some. Two filled orbitals that share one such state evenly count as one. The plane waves reach 330 eV, with the PAW files As_GW and Si_GW. The undoped host's Fermi surface for that many carriers comes from fine k-meshes of its primitive cell, in the same method, at 0 K, and gives the rigid bands' values. The unfolded band's shift and slope at 4 pairs of k-points then give the values with the dopant, and those with the same carriers in a uniform background in its place. Those points lie away from the array's Bragg planes, on HSE06's surface for the nearest of 0.5, 1, 2 or 3 carriers in the cell. An ordered array also slows an orbital just by mixing in the host's states that it folds nearby, as a random alloy wouldn't. So the slope is divided by that which the same mixture of up to 14 of the nearest would have in the rigid bands. The Fermi level and the edges keep the array's repulsion between those states, except among nearly level ones, whose mean is taken. The optical mass is ne²/ε₀ωp², with ωp unscreened, so a measured plasma edge lies lower by about √ε∞. It has no enhancement by phonons. None of these functionals has the carriers' dynamical screening, which narrows a real doped crystal's gap, and only the hybrid has part of their exchange. The array folds host states near the conduction edge onto each other, and the dopant's self-consistent potential mixes them. The scattering potential is the root-mean-square matrix element between those that first become nearly level, about 0.13 eV from the edge and 1.15 Å⁻¹ apart, times the cell's volume. Where a second band is nearly level at the same wavevector, the mean includes the element with it too, which may be zero by symmetry. In the Born approximation the rate of scattering between them goes as its square. It isn't a mobility, and says nothing of scattering between other states. It's left out where the dopant mixes them strongly with further levels.", "known_error": "The masses missed our check against measured plasma energies: for 10 pairs of host and dopant, HSE06's median error was 32%, and the meta-GGAs' 19 to 34%. In HSE06, Mo in In₂O₃ got no mass, and counts as a miss. P in Ge was within 1%, Sn in In₂O₃ about 10% too light, C in GaAs 45% too heavy, and Nb in SrTiO₃ 65% too light. Two labs' masses for Al in ZnO themselves differ by a factor of 1.8. The rise of the absorption edge, or of the Fermi level over the valence edge, missed our check: for 10 donors in oxides and GaN, HSE06's was always above the measured one, by a median of 0.24 eV, or 82%, and the meta-GGAs' by 0.23 to 0.29 eV. It had the right order in 39 of the 41 pairs of one lab's samples that differ by over 0.05 eV. The gap's narrowing by carriers missed our check: for Si in β-Ga₂O₃ and Zn in GaAs, HSE06 gave only about 12% of that inferred from measurements, and the meta-GGAs about 5%. In our tests on F in ZnO and Al in Si, a cutoff of 620 eV with finer grids moved the meta-GGAs' change of gap, Fermi level and mass by at most 1%. For Al in 54 atoms of Si, a finer k-mesh moved HSE06's by 3%, 1% and under 1%. The array's shape matters. For 147 dopants in two shapes of cell, scaled to one concentration, r²SCAN's change of gap differed by a median of 0.012 eV (28% of it), and for one in ten by over 0.04 eV, or more than its own size. Between two shapes of cell, for 120 donors and acceptors in r²SCAN, the dopant's effect on the Fermi level differed by a median of 0.006 eV (2% of its depth), and for one in ten by over 0.04 eV (9%). Its effect on the mass differed by under 4% of the mass for nine in ten.", "HSE06, a screened hybrid": {"k_mesh": "2×2×2, shifted off Γ", "spin": "It was run without spin.", "outcome": "Each dopant gives 1 free electron to the host's conduction band, or 1.5×10²¹ cm⁻³.", "undoped_gap_eV": 1.142, "gap_change_eV": -0.047, "conduction_edge": {"shift_eV": -0.146, "weight_kept_percent": 94, "on_the_dopant_percent": 6.9}, "valence_edge": {"shift_eV": -0.099, "weight_kept_percent": 98, "on_the_dopant_percent": 3.1}, "free_electrons": {"with_the_dopant": {"fermi_level_above_the_conduction_edge_eV": 0.36, "fermi_level_above_the_valence_edge_eV": 1.455, "optical_mass_in_electron_masses": 0.357, "unscreened_plasma_energy_eV": 2.45}, "undoped_in_a_uniform_background": {"gap_change_eV": -0.055, "fermi_level_above_the_conduction_edge_eV": 0.363, "optical_mass_in_electron_masses": 0.352, "unscreened_plasma_energy_eV": 2.47}, "undoped_with_rigid_bands": {"fermi_level_above_the_conduction_edge_eV": 0.358, "optical_mass_in_electron_masses": 0.357, "unscreened_plasma_energy_eV": 2.44, "states_at_the_fermi_level_per_eV_cm3": 7.6e+21}}, "band_at_the_fermi_surface": {"slope_over_the_undoped_band's": 1.0, "at_each_pair_of_k_points": [1.0, 1.0, 1.01, 1.0], "with_only_the_seven_nearest_put_down_to_the_array": 0.98, "with_the_array's_own_slowing": 0.94, "weight_kept_percent": 90, "on_the_dopant_percent": 7.0, "mostly_in_its_shell": "s", "on_the_replaced_atom_when_undoped_percent": 3.1}, "scattering_potential_for_electrons_eV_ang3": 38.0}, "r²SCAN, a meta-GGA": {"k_mesh": "6×6×6, shifted off Γ", "spin": "It was run without spin.", "outcome": "Each dopant gives 1 free electron to the host's conduction band, or 1.5×10²¹ cm⁻³.", "undoped_gap_eV": 0.779, "gap_change_eV": -0.01, "conduction_edge": {"shift_eV": -0.11, "weight_kept_percent": 94, "on_the_dopant_percent": 7.0}, "valence_edge": {"shift_eV": -0.1, "weight_kept_percent": 98, "on_the_dopant_percent": 3.2}, "free_electrons": {"with_the_dopant": {"fermi_level_above_the_conduction_edge_eV": 0.346, "fermi_level_above_the_valence_edge_eV": 1.115, "optical_mass_in_electron_masses": 0.372, "unscreened_plasma_energy_eV": 2.4}, "undoped_in_a_uniform_background": {"gap_change_eV": -0.016, "fermi_level_above_the_conduction_edge_eV": 0.35, "optical_mass_in_electron_masses": 0.366, "unscreened_plasma_energy_eV": 2.42}, "undoped_with_rigid_bands": {"fermi_level_above_the_conduction_edge_eV": 0.349, "optical_mass_in_electron_masses": 0.367, "unscreened_plasma_energy_eV": 2.41, "states_at_the_fermi_level_per_eV_cm3": 7.8e+21}, "rigid_bands'_change_with_spin_orbit_coupling": {"fermi_level's_depth_eV": 0.0, "optical_mass_percent": 0}}, "band_at_the_fermi_surface": {"slope_over_the_undoped_band's": 0.99, "at_each_pair_of_k_points": [0.98, 0.99, 0.99, 0.99], "with_only_the_seven_nearest_put_down_to_the_array": 0.96, "with_the_array's_own_slowing": 0.92, "weight_kept_percent": 89, "on_the_dopant_percent": 6.8, "mostly_in_its_shell": "s", "on_the_replaced_atom_when_undoped_percent": 3.1}, "scattering_potential_for_electrons_eV_ang3": 36.0}, "TASK, a meta-GGA made for band gaps": {"k_mesh": "6×6×6, shifted off Γ", "spin": "It was run without spin.", "outcome": "Each dopant gives 1 free electron to the host's conduction band, or 1.5×10²¹ cm⁻³.", "undoped_gap_eV": 1.024, "gap_change_eV": -0.031, "conduction_edge": {"shift_eV": -0.14, "weight_kept_percent": 91, "on_the_dopant_percent": 7.5}, "valence_edge": {"shift_eV": -0.109, "weight_kept_percent": 98, "on_the_dopant_percent": 3.2}, "free_electrons": {"with_the_dopant": {"fermi_level_above_the_conduction_edge_eV": 0.369, "fermi_level_above_the_valence_edge_eV": 1.363, "optical_mass_in_electron_masses": 0.361, "unscreened_plasma_energy_eV": 2.43}, "undoped_in_a_uniform_background": {"gap_change_eV": -0.034, "fermi_level_above_the_conduction_edge_eV": 0.366, "optical_mass_in_electron_masses": 0.355, "unscreened_plasma_energy_eV": 2.45}, "undoped_with_rigid_bands": {"fermi_level_above_the_conduction_edge_eV": 0.361, "optical_mass_in_electron_masses": 0.358, "unscreened_plasma_energy_eV": 2.44, "states_at_the_fermi_level_per_eV_cm3": 7.6e+21}}, "band_at_the_fermi_surface": {"slope_over_the_undoped_band's": 0.99, "at_each_pair_of_k_points": [0.98, 0.99, 0.99, 0.99], "with_only_the_seven_nearest_put_down_to_the_array": 0.96, "with_the_array's_own_slowing": 0.92, "weight_kept_percent": 89, "on_the_dopant_percent": 6.8, "mostly_in_its_shell": "s", "on_the_replaced_atom_when_undoped_percent": 3.1}, "scattering_potential_for_electrons_eV_ang3": 44.0}, "LAK, a meta-GGA made for gaps and bonding": {"k_mesh": "6×6×6, shifted off Γ", "spin": "It was run without spin.", "outcome": "Each dopant gives 1 free electron to the host's conduction band, or 1.5×10²¹ cm⁻³.", "undoped_gap_eV": 1.137, "gap_change_eV": -0.013, "conduction_edge": {"shift_eV": -0.116, "weight_kept_percent": 93, "on_the_dopant_percent": 7.2}, "valence_edge": {"shift_eV": -0.102, "weight_kept_percent": 99, "on_the_dopant_percent": 3.0}, "free_electrons": {"with_the_dopant": {"fermi_level_above_the_conduction_edge_eV": 0.336, "fermi_level_above_the_valence_edge_eV": 1.46, "optical_mass_in_electron_masses": 0.392, "unscreened_plasma_energy_eV": 2.33}, "undoped_in_a_uniform_background": {"gap_change_eV": -0.009, "fermi_level_above_the_conduction_edge_eV": 0.341, "optical_mass_in_electron_masses": 0.385, "unscreened_plasma_energy_eV": 2.35}, "undoped_with_rigid_bands": {"fermi_level_above_the_conduction_edge_eV": 0.341, "optical_mass_in_electron_masses": 0.386, "unscreened_plasma_energy_eV": 2.35, "states_at_the_fermi_level_per_eV_cm3": 8.1e+21}}, "band_at_the_fermi_surface": {"slope_over_the_undoped_band's": 0.98, "at_each_pair_of_k_points": [0.98, 0.99, 0.99, 0.99], "with_only_the_seven_nearest_put_down_to_the_array": 0.96, "with_the_array's_own_slowing": 0.91, "weight_kept_percent": 88, "on_the_dopant_percent": 7.2, "mostly_in_its_shell": "s", "on_the_replaced_atom_when_undoped_percent": 3.1}, "scattering_potential_for_electrons_eV_ang3": 37.0}, "agreement": "The methods agree on the number of free carriers. At the undoped lattice the gap narrows in HSE06, r²SCAN, TASK and LAK. Against the rigid bands', the optical mass changes by no more than 8% in HSE06, r²SCAN, TASK and LAK."}, "run_times": ["PBEsol relaxation of a doped cell in VASP, 6 runs (64 atoms): 172 to 316 s each on 8 vCPUs (AMD EPYC, Intel Xeon).", "r²SCAN relaxation of a doped cell in VASP (64 atoms): 410 s on 16 vCPUs (Intel Xeon).", "r²SCAN relaxation of a doped cell in VASP (64 atoms): 964 s on 32 vCPUs (AMD EPYC).", "r²SCAN relaxation of a doped cell in VASP (32 atoms): 192 s on 8 vCPUs (AMD EPYC).", "r²SCAN bands of the doped cell in VASP (32 atoms): 339 s on 8 vCPUs (AMD EPYC).", "r²SCAN stress of the doped cell in VASP (32 atoms): 273 s on 8 vCPUs (AMD EPYC).", "r²SCAN stress of the undoped cell in VASP (32 atoms): 367 s on 8 vCPUs (AMD EPYC).", "r²SCAN bands of the undoped cell in VASP (32 atoms): 339 s on 8 vCPUs (Intel Xeon).", "r²SCAN bands of the undoped cell with carriers in a uniform background in VASP (32 atoms): 326 s on 8 vCPUs (AMD EPYC).", "TASK bands of the doped cell in VASP (32 atoms): 325 s on 8 vCPUs (AMD EPYC).", "TASK bands of the undoped cell in VASP (32 atoms): 466 s on 8 vCPUs (AMD EPYC).", "TASK bands of the undoped cell with carriers in a uniform background in VASP (32 atoms): 467 s on 8 vCPUs (AMD EPYC).", "LAK bands of the doped cell in VASP (32 atoms): 251 s on 8 vCPUs (AMD EPYC).", "LAK bands of the undoped cell in VASP (32 atoms): 378 s on 8 vCPUs (AMD EPYC).", "LAK bands of the undoped cell with carriers in a uniform background in VASP (32 atoms): 362 s on 8 vCPUs (AMD EPYC).", "HSE06 bands of the doped cell in VASP (32 atoms): 788 s on 16 vCPUs (AMD EPYC).", "HSE06 bands of the undoped cell in VASP (32 atoms): 625 s on 16 vCPUs (Intel Xeon).", "HSE06 bands of the undoped cell with carriers in a uniform background in VASP (32 atoms): 760 s on 16 vCPUs (AMD EPYC)."]}